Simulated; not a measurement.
{"formula": "CrMn5Fe2", "space_group": "I4/mmm", "property": "electric field gradients and quadrupole couplings", "method": {"name": "r²SCAN", "program": "dft", "known_error": "In our tests on 74 crystals, none a known magnet or with a U, 83 quadrupole couplings lay typically 10% from the measured ones, but small ones can be far off, and in four salts with nearly degenerate d orbitals Fe's Mössbauer splittings were mostly 1.6 to 3 times too large."}, "notes": ["The gradients are for atoms at rest. Vzz is the tensor's principal value of largest size. A coupling is the size of eQVzz/h, for the isotope's tabulated quadrupole moment Q (Stone, IAEA, INDC(NDS)-0833, 2021). A site's number counts its element's sites in the structure's order.", "The gradients are those of the magnetic state, whose order, uneven filling of the orbitals or slight distortion can give a site a gradient or an asymmetry that the structure's symmetry forbids. Where it makes a site's atoms differ, the largest is given. An NQR line leaves out the hyperfine field of that order, which would split it.", "The remaining notes are on the crystal's structure and ground state.", "r²SCAN puts the magnetic metals Cr, Fe and Co too low in energy beside many of their compounds, so one that has been made can seem unstable, most of all where that element is among its competing phases.", "r²SCAN can give a metal moments that are too large, or that the real one lacks, and can choose the wrong order.", "r²SCAN's large moments on Mn made several metals' volumes over 5% too large in our tests."], "caution": "Some of these results are doubtful; see the notes after them.", "values": {"sites": {"Cr": {"Vzz_1e21_V_per_m2": 0.12, "asymmetry": 0.0, "isotope": "53Cr", "quadrupole_coupling_size_MHz": 0.436, "highest_NQR_line_MHz": 0.218}, "Mn1": {"Vzz_1e21_V_per_m2": 0.66, "asymmetry": 0.0, "Vzz_axis": "along c", "isotope": "55Mn", "quadrupole_coupling_size_MHz": 5.25, "highest_NQR_line_MHz": 1.57}, "Mn2": {"Vzz_1e21_V_per_m2": -2.62, "asymmetry": 0.93, "Vzz_axis": "at right angles to c", "isotope": "55Mn", "quadrupole_coupling_size_MHz": 20.9, "highest_NQR_line_MHz": 5.59}, "Fe": {"Vzz_1e21_V_per_m2": -7.48, "asymmetry": 0.38}}}, "structure": {"cell": {"a": 5.502, "c": 6.993}, "sites": [["Cr", "2a", 0, 0, 0], ["Mn", "2b", 0, 0, 0.5], ["Mn", "8f", 0.25, 0.25, 0.25], ["Fe", "4c", 0, 0.5, 0]], "relaxed_in": "r²SCAN", "starting_structure": "a calculated one from the Alexandria database"}, "ground_state": {"method": "r²SCAN", "program": "dft", "energy_above_hull_meV_per_atom": 39, "magnetic_order": "ferrimagnetic"}, "notes_on_the_results": {"notes": ["By Löwdin's projections, Mn1's d orbitals hold 5.50 electrons, and dxy + dx²−y² − (dxz + dyz)/2 − dz² is −0.06, with z along the axis of Vzz; Mn2's d orbitals hold 5.73 electrons, and dxy + dx²−y² − (dxz + dyz)/2 − dz² is −0.03, with z along the axis of Vzz. These counts move charge from anions to cations, so they compare only between sites with like neighbours, and to about 0.03 electron. A positive imbalance makes Vzz more positive, but uneven p orbitals, which aren't counted, often outweigh it.", "At Cr and Fe, a coarser mesh of k-points may change the gradient by up to a quarter, or by 0.04 × 10²¹ V/m² where it is small.", "Where the asymmetry is near 1, Vzz's sign and axis say little."]}, "run_times": {"this_property": ["r²SCAN single point with electric field gradients, 2 runs (8 atoms, spin-polarised): 34 s (12×12×12 k-mesh) and 87 s (16×16×16 k-mesh) on 16 vCPUs (AMD EPYC).", "r²SCAN single point (8 atoms, 10×10×10 k-mesh, spin-polarised): 73 s on 4 vCPUs (AMD EPYC).", "Together these used 37 vCPU-minutes."]}}